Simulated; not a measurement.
{"formula": "PtGeBi", "space_group": "P2_13", "property": "electric field gradients and quadrupole couplings", "method": {"name": "r²SCAN", "program": "dft", "known_error": "These runs use's own PAW data, which differ from the ground state's."}, "notes": ["Spin–orbit coupling is left out, which can move the gradients at and beside Pt and Bi. In our tests it moved some heavy elements' by next to nothing, and Bi's in Bi₂Se₃ by over half.", "We haven't compared a gradient at Pt with measurement, so the known error doesn't cover it."], "caution": "Some of these results are doubtful; see the notes after them.", "structure": {"cell": {"a": 6.401}, "sites": [["Pt", "4a", 0.028, 0.028, 0.028], ["Ge", "4a", 0.6238, 0.6238, 0.6238], ["Bi", "4a", 0.3708, 0.3708, 0.3708]], "relaxed_in": "r²SCAN", "starting_structure": "a calculated one from the Alexandria database"}, "values": {"sites": {"Pt": {"Vzz_1e21_V_per_m2": 4.66, "asymmetry": 0.0}, "Ge": {"Vzz_1e21_V_per_m2": 5.91, "asymmetry": 0.0, "isotope": "73Ge", "quadrupole_coupling_size_MHz": 28.0, "highest_NQR_line_MHz": 4.67}, "Bi": {"Vzz_1e21_V_per_m2": 4.29, "asymmetry": 0.0, "Vzz_axis": "along ⟨111⟩ (towards a neighbouring Ge)", "isotope": "209Bi", "quadrupole_coupling_size_MHz": 43.8, "highest_NQR_line_MHz": 7.3}}}, "ground_state": {"method": "r²SCAN", "program": "dft", "energy_above_hull_meV_per_atom": 86, "magnetic_order": "none"}, "notes_on_the_results": {"notes": ["The gradients are for atoms at rest. Vzz is the tensor's principal value of largest size. A coupling is the size of eQVzz/h, for the isotope's tabulated quadrupole moment Q (Stone, IAEA, INDC(NDS)-0833, 2021, and for Bi arXiv:2503.19488).", "Among the atoms of Bi, Vzz lies along 4 different directions.", "By Löwdin's projections in the DFT code, Bi's p orbital along the axis of Vzz holds 0.92 electrons, and the two across it 1.03 each on average. These counts move charge from anions to cations, so they compare only between sites with like neighbours, and to about 0.03 electron. In our tests an imbalance of under 0.2 electron followed the gradient poorly.", "The gradient at Pt is what is left of large parts that cancel.", "At Pt and Ge, a coarser mesh of k-points may change the gradient by up to a quarter, or by 0.04 × 10²¹ V/m² where it is small.", "The remaining notes are on the crystal's structure and ground state.", "The crystal lies 86 meV per atom above another structure of this formula, one built by analogy with a form of PtSiTe, in space group Pbca."]}, "run_times": {"this_property": ["r²SCAN single point with electric field gradients (12 atoms, 686 k-points): 85 s on 4 vCPUs (Intel Xeon).", "r²SCAN single point with electric field gradients on a coarser k-mesh as a check (12 atoms, 432 k-points): 1.8 min on 4 vCPUs (Intel Xeon).", "r²SCAN single point (12 atoms, 432 k-points): 60 s on 4 vCPUs (Intel Xeon).", "Together these used 17 vCPU-minutes."]}}